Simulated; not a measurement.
{"formula": "Sr4CaO5", "space_group": "I4/m", "property": "electronic permittivity and Born charges", "method": {"name": "HSE06 perturbation theory, with the ions held, on the structure from r²SCAN", "program": "dft", "known_error": "In our tests of HSE06 on 19 crystals without moments, the electronic permittivity was typically 2% from the measured one, and at worst 35% too low."}, "notes": ["The indices and the reflectance, at normal incidence, hold well below the gap and above the vibrations, and the polarisability is by Clausius and Mossotti's relation.", "Tensors have x along a and y in the plane of a and b, and a Born tensor is that of the atom at its site's listed position, with a row for each direction of the field. An element's sites are numbered in the structure's order.", "The structure's stability wasn't tested in HSE06.", "The remaining notes are on the crystal's structure and ground state.", "The gap in r²SCAN is typically 20 to 30% too narrow, by our tests."], "values": {"electronic_permittivity": 3.37, "refractive_index": 1.83, "principal_refractive_indices": [1.834, 1.835, 1.835], "birefringence": 0.0, "reflectance_below_the_gap": 0.087, "electronic_polarisability_Å3_per_formula_unit": 17.4, "electronic_permittivity_tensor": [[3.37, 0, 0], [0, 3.37, 0], [0, 0, 3.37]], "born_charges_e": [{"site": "Sr", "mean": 2.4, "tensor": [[2.4, 0.05, 0], [0.05, 2.39, 0], [0, 0, 2.41]]}, {"site": "Ca", "mean": 2.28, "tensor": [[2.31, 0, 0], [0, 2.31, 0], [0, 0, 2.22]]}, {"site": "O1", "mean": -2.37, "tensor": [[-2.43, 0.01, 0], [-0.01, -2.43, 0], [0, 0, -2.24]]}, {"site": "O2", "mean": -2.38, "tensor": [[-2.41, -0.03, 0], [-0.02, -2.33, 0], [0, 0, -2.41]]}]}, "structure": {"cell": {"a": 8.044, "c": 5.101}, "sites": [["Sr", "8h", 0.2021, 0.3995, 0], ["Ca", "2a", 0, 0, 0], ["O", "2b", 0, 0, 0.5], ["O", "8h", 0.0952, 0.7102, 0]], "relaxed_in": "r²SCAN", "starting_structure": "a calculated one from the Alexandria database"}, "ground_state": {"method": "r²SCAN", "program": "dft", "energy_above_hull_meV_per_atom": 20, "magnetic_order": "none"}, "run_times": {"this_property": ["HSE06 single point (10 atoms, 3×3×3 k-mesh): 8 s on 16 vCPUs (AMD EPYC).", "HSE06 DFPT permittivity and Born charges with their ground state (10 atoms, 3×3×3 k-mesh, 4×4×4 k-mesh for the field's response in a reduced basis, 3×3×3 k-mesh for the exact exchange in that response): 8.3 min on 16 vCPUs (AMD EPYC).", "Together these used 2.2 vCPU-hours."]}}